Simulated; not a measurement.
{"formula": "ZrTiNi2", "space_group": "P2_1/m", "property": "optical response and colour of a metal", "method": {"name": "r²SCAN", "program": "dft", "known_error": "In our tests on 21 metals, its reflectance near 633 nm missed the measured one by 4 percentage points in the median, but by 19 to 28 in copper, TiN and AuAl₂, and in an earlier test by 38 in VN."}, "notes": ["The spectrum is that of independent particles, without local fields or spin–orbit coupling. The free electrons' damping isn't calculated, but taken as 0.1 eV. The transitions between bands are smeared by 0.1 eV, and their lifetimes, which would smooth peaks and dips, are left out.", "A reflectance is a flat surface's at normal incidence, and the colour is that of its mirror reflection in daylight. They and ε are means over polarisations. The film is free-standing and has that mean ε, and the sunlight is AM1.5G. The sphere is far smaller than the wavelength, and a value for a range is a mean over photon energy.", "The lowest plasmon is taken as the first energy at which ε₁ rises through zero with an ε₂ under 2, or under 5 if that zero is sharp. The strongest peak of energy loss can lie far higher. Over 8 eV ε₁ often grazes zero, so the plasmon can be many eV wide, and another zero could have counted. Its energy hasn't been tested against measurement."], "caution": "The crystal's structure or ground state is in some doubt; see the notes after the results.", "structure": {"cell": {"a": 5.166, "b": 3.996, "c": 6.258, "beta": 111.38}, "sites": [["Zr", "2e", 0.2184, 0.25, 0.4172], ["Ti", "2e", 0.2232, 0.25, 0.9231], ["Ni", "2e", 0.6621, 0.25, 0.2706], ["Ni", "2e", 0.6744, 0.25, 0.827]], "relaxed_in": "r²SCAN", "starting_structure": "a calculated one from the Alexandria database"}, "values": {"unscreened_plasma_energy_of_free_electrons_eV": 3.07, "least_unscreened_plasma_energy_over_polarisations_eV": 2.85, "polarisation_of_plasmon_and_onset": "in the direction in which the crystal conducts best", "lowest_plasmon_eV": 15.4, "interband_onset_eV": null, "reflectance_percent": {"450 nm": 52, "550 nm": 54, "633 nm": 55, "650 nm": 55}, "permittivity_at_633_nm": {"ε1": 1.8, "ε2": 23}, "interband_ε2": {"0.5 eV": 62, "0.75 eV": 59, "1 eV": 41, "1.25 eV": 35, "1.5 eV": 28, "2 eV": 22, "3 eV": 19, "5 eV": 9.3}, "colour_CIELAB": {"L*": 79, "a*": -1, "b*": 1, "C*": 2}, "sunlight_absorbed_by_an_opaque_piece_percent": 41, "daylight_through_a_10_nm_film_percent": 20, "width_of_hyperbolic_range_eV": 0.0, "absorption_of_a_small_sphere_in_water_um2_per_um3": {"400 to 700 nm": 12, "700 to 1350 nm": 4.5}, "mean_interband_ε2_from_800_to_2500_nm": 44}, "ground_state": {"method": "r²SCAN", "program": "dft", "energy_above_hull_meV_per_atom": 5, "magnetic_order": "none"}, "notes_on_the_results": {"notes": ["The free electrons' plasma energy is 3.07 eV (3.4 at 4° from c, 2.9 nearly perpendicular to the bc plane and 2.9 along b). The plasmon is given for light polarised in the direction in which the crystal conducts best. That polarisation's ε₁ first rises through zero at 0.56 eV, but with an ε₂ of 74 that is too damped to count as a plasmon. The lowest zero that is sharp, or has little loss, is the plasmon at 15.40 eV.", "For light polarised in the direction in which the crystal conducts best, the ε₂ of the transitions between bands is already over 1 at 0.3 eV, the lowest energy that is looked at, so no onset is given. A clear window, in which it stays under 1 just above the plasmon, is looked for only where the plasmon lies under 5 eV.", "At 633 nm, by axis, ε is −3.8 + 21i nearly perpendicular to the ab plane, 3.4 + 23i at 10° from a and 5.9 + 24i along b. Depending on the polarisation, the reflectance runs from 53 to 57%, a contrast of 4 points.", "The absorption of a small sphere of it in water has no strong, clear peak between 0.5 and 5 eV, but rises to 56 μm² per μm³ by 5 eV. The sphere's plasmon needs ε₁ near −3.5 and a small ε₂.", "From 0.45 eV to 3.42 eV, ε₁ is negative for one polarisation and positive for another. But to count as hyperbolic it has to be larger in size than ε₂ in both, and no such range is 0.05 eV wide. Within that stretch it comes nearest at 1.64 eV, where ε is −7.7 + 30i along c and 6.6 + 26i along b.", "The remaining notes are on the crystal's structure and ground state.", "Learned potentials relaxed some other structures of this formula and put them higher, and DFT didn't calculate them, so one may still be lower."]}, "run_times": {"this_property": ["r²SCAN single point with independent-particle optics (8 atoms, 490 k-points, 245-point k-mesh for the optics, 139 bands, k·p interpolation between the k-points): 2.4 min on 4 vCPUs (AMD EPYC)."]}}